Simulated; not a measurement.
{"subject": "A step of wet etching: the Si–P bond of SiF₃–PH₂, attacked in water by F⁻, with 3 further water molecules", "context": "The cluster is a free molecule that stands for one site of phosphorus-doped silicon, with no lattice to hold it. The etchant is met in ammonium fluoride and buffered HF. Clusters and etchants are crossed systematically, so this needn't be a workable etch, and one step's rate isn't a film's etch rate.", "cluster_smiles": "F[Si:1](F)(F)[PH2:2]", "etchant_smiles": "[F-:3]", "numbered_atoms": "1 is the centre, 2 leaves it, and 3 or an atom like it attacks. Protons on N, O, S and halogens are free to move, so the names are of the starting forms.", "total_charge": -1, "method": {"search": "A learned potential (OrbMol-v2), with a correction for the solvent that we fitted to DFT, searched at random for the complexes, intermediates and saddles, with protons passing directly or by way of the other molecules. It kept only paths on which the named etchant breaks the named bond, though a water may bind the centre too, and which leave the cluster's other bonds whole. So an attack by another of the molecules, on another bond or on a capping group may be faster. Most of that search ran on a quicker network that we taught to copy the potential, which then refined the lowest. All structures are closed shells, so no path by way of radicals, or of the solid's own electrons and holes, was searched.", "structures_and_vibrations": "B3LYP-D4 in PySCF, in a C-PCM continuum of water with SMD's radii (but at least 2 Å for metals), then converged the lowest candidates, followed each saddle downhill to both its ends by relaxations in short steps, and gave the vibrations, by differences of its forces. Its basis is def2-SVP on H to F, and def2-TZVP on heavier atoms without the main groups' f functions, with diffuse functions on N, chalcogens and halogens. Every structure, vibration and energy here is from DFT or beyond. ", "energies": "Final energies are single points by PySCF, in the def2-TZVPD basis with density fitting, in SMD's continuum of water at 25 °C, with SMD18's radii for Br and I and at least 2 Å for each metal. Elements past Kr have def2's scalar-relativistic core potentials, and there is no other relativity, no spin–orbit coupling and no counterpoise correction. The second continuum is C-PCM, with 1.2 times the van der Waals radii (1.32 Å for H, and at least 2.4 Å for metals) and no surface tensions. The values in a vacuum are on the same structures. There most ions with two or more negative charges don't bind their last electrons, which only the basis holds in. CCSD(T) is a composite estimate of its basis limit in a vacuum, with ωB97M-V's solvation energy added: Hartree–Fock in quadruple zeta, MP2's correlation extrapolated from triple and quadruple zeta (both by PySCF), and Psi4's DLPNO-CCSD(T) less its local MP2 in triple zeta, with its normal cut-offs, but for a tight one on pairs and looser ones on triples. The bases are jun-cc-pV(n+d)Z for H, B to F and Al to Cl, cc-pwCVnZ for the d block, and aug-cc-pwCVnZ less its highest diffuse shell for the heavier p block, with core potentials from Cu on. The d block's outer cores and the heavier p block's d shells are correlated, and other cores are frozen. On 14 small reactions of ours, the local approximation was 0.014 eV (0.6% of their mean size) from canonical CCSD(T) on average, and at most 0.04 eV (3%), and bound every complex a little too weakly.", "charges_and_bond_orders": "Charges, Wiberg's bond orders (both in intrinsic atomic orbitals) and frontier levels are ωB97M-V's in SMD. Atoms are numbered by their lines in that point's own structure, and angles are in degrees.", "free_energies": "A free energy adds to each method's energy the zero-point and thermal terms of a rigid rotor and harmonic oscillator, with Grimme's free-rotor entropy for soft modes, at 1 mol/L. Each state is the lowest arrangement that was found for it, with no symmetry number or entropy of conformers, so values are for one bond. Changes of conformer and of hydrogen bonds, the moves of protons away from an intermediate's centre or within the reactants' and products' complexes, and a metal's uptake of water are all taken to be fast.", "barriers_and_rates": "The barrier is the largest rise in free energy along the path, from the separate reactants, their complex, or any intermediate that is reached before that rise's top. B3LYP-D4, with estimated thermal terms, judges which minima off the path are so reached. But where such a minimum seemed deep enough to raise the barrier, and its way in lay within about 30 kJ/mol of that top, ωB97M-V at 25 °C settles it for all methods. Every method's barrier is along the path that is lowest by ωB97M-V, which needn't be its own lowest. Rates are Eyring's, with no tunnelling or recrossing. The continuum is that of pure water at 25 °C at every temperature, which is a rough stand-in for a hot or concentrated bath, and its own entropy is counted in the energy. Bringing molecules together costs a gas's entropy here, so a barrier from the separate reactants probably grows too fast with temperature, by roughly 15 kJ/mol in 100 K, and these rates give no reliable activation energy."}, "known_errors": "These calculations missed their check against measurements, in every method. On 31 measured rates of molecules in water, ωB97M-V's barriers are 13 kJ/mol (17%) off on average, which is over a hundredfold in rate. It orders 49 of 53 clearly different pairs of molecules' rates rightly, but its differences are about as far off as the measured ones are large. Against 19 etch rates of Si, Ge and their compounds, each taken as one site's barrier, it's 27 kJ/mol (30%) off, and orders only 16 of 21 clear pairs rightly, so it doesn't predict selectivities. Its 22 activation energies are 30 kJ/mol (51%) too low on average. No molecule tested an oxidation, fluoride's attack on Si, or any bond of Si or Ge but Si–O, and nothing tested HfO₂, ZrO₂, a low-k film or any III–V compound but AlN. In our own tests, three new searches in place of the one, with an earlier and less thorough way of following them up, moved 102 barriers by 4 kJ/mol (6%) on average, 13 of them by over 10, and by at most 26. Converging and vibrating the structures again in a triple-zeta basis on every atom moved 21 smaller cases' barriers by 1.2 kJ/mol (1.4%) on average, and by at most 4. The forces leave out the grid's response. Adding it, on a finer grid, moved 34 structures' free energies by 0.3 kJ/mol on average (0.4% of a typical barrier), and by at most 3.", "separate_reactants": {"about": "The zero of every level is the cluster alone at 1 mol/L, and the etchant together with its waters at 1 mol/L, each in the continuum.", "cluster": {"centre": "Si2", "centre's_charge": 1.8, "centre's_neighbours": [{"atoms": "Si2–P5", "group": "PH₂, which leaves", "length_ang": 2.216, "bond_order": 1.0, "charge": -0.12}, {"atoms": "Si2–F1", "group": "F", "length_ang": 1.6, "bond_order": 0.64, "charge": -0.58, "hydrogen_bonds_accepted": 0, "angle_from_the_leaving_atom": 112}, {"atoms": "Si2–F3", "group": "F", "length_ang": 1.6, "bond_order": 0.64, "charge": -0.58, "hydrogen_bonds_accepted": 0, "angle_from_the_leaving_atom": 112}, {"atoms": "Si2–F4", "group": "F", "length_ang": 1.6, "bond_order": 0.64, "charge": -0.57, "hydrogen_bonds_accepted": 0, "angle_from_the_leaving_atom": 117}], "highest_filled_eV": -10.393, "lowest_empty_eV": 0.797}, "etchant_with_its_waters": {"molecules": "F⁻ + 3 H₂O", "highest_filled_eV": -11.043, "imaginary_modes_counted_as_real_per_cm": ["44i"]}}, "mechanism": "associative: the centre takes a new group, and the bond breaks afterwards", "lowest_path_found": [{"point": "the reactants' complex", "molecules": "SiH₂PF₃ + F⁻ + 3 H₂O", "free_energy_at_25_C_kJ_per_mol": {"ωB97M-V": 36.5, "PBE0-D3(BJ)": 37.4, "r²SCAN-D4": 32.7, "LC-ωPBE-D3(BJ)": 38.1, "CCSD(T)": 37.9, "ωB97M-V in C-PCM": 43.2}, "energy_without_thermal_terms_by_ωB97M-V_kJ_per_mol": -17.1, "centre": "Si2", "centre's_charge": 1.77, "centre's_neighbours": [{"atoms": "Si2–P5", "group": "PH₂, which leaves", "length_ang": 2.216, "bond_order": 1.0, "charge": -0.12}, {"atoms": "Si2–F1", "group": "F", "length_ang": 1.6, "bond_order": 0.64, "charge": -0.57, "hydrogen_bonds_accepted": 0, "angle_from_the_leaving_atom": 116}, {"atoms": "Si2–F3", "group": "F", "length_ang": 1.598, "bond_order": 0.64, "charge": -0.57, "hydrogen_bonds_accepted": 0, "angle_from_the_leaving_atom": 111}, {"atoms": "Si2–F4", "group": "F", "length_ang": 1.597, "bond_order": 0.65, "charge": -0.57, "hydrogen_bonds_accepted": 0, "angle_from_the_leaving_atom": 111}]}, {"point": "held point 1", "what": "No lower saddle was found for this part, in which Si2–F6 forms. In its place this is the structure relaxed with Si2–F6 held apart, from which DFT falls to the bonded side when it's let go.", "force_left_on_that_bond_eV_per_ang": 0.07, "free_energy_at_25_C_kJ_per_mol": {"ωB97M-V": 34.6, "PBE0-D3(BJ)": 36.4, "r²SCAN-D4": 31.1, "LC-ωPBE-D3(BJ)": 36.3, "CCSD(T)": 36.4, "ωB97M-V in C-PCM": 42.5}, "energy_without_thermal_terms_by_ωB97M-V_kJ_per_mol": -24.0, "note": "By ωB97M-V, with the thermal terms, it lies under a neighbouring minimum, and so is no barrier from that side.", "centre": "Si2", "centre's_charge": 1.77, "centre's_neighbours": [{"atoms": "Si2–P5", "group": "PH₂, which leaves", "length_ang": 2.217, "bond_order": 1.0, "charge": -0.12}, {"atoms": "Si2–F1", "group": "F", "length_ang": 1.605, "bond_order": 0.64, "charge": -0.58, "hydrogen_bonds_accepted": 0, "angle_from_the_leaving_atom": 109}, {"atoms": "Si2–F3", "group": "F", "length_ang": 1.599, "bond_order": 0.65, "charge": -0.57, "hydrogen_bonds_accepted": 0, "angle_from_the_leaving_atom": 118}, {"atoms": "Si2–F4", "group": "F", "length_ang": 1.599, "bond_order": 0.64, "charge": -0.57, "hydrogen_bonds_accepted": 0, "angle_from_the_leaving_atom": 114}, {"atoms": "Si2–F6", "group": "F", "length_ang": 3.278, "bond_order": 0, "charge": -0.69, "hydrogen_bonds_accepted": 3, "angle_from_the_leaving_atom": 79}]}, {"point": "intermediate 1", "what": "an adduct", "molecules": "SiH₂PF₄⁻ + 3 H₂O", "free_energy_at_25_C_kJ_per_mol": {"ωB97M-V": -24.4, "PBE0-D3(BJ)": -21.3, "r²SCAN-D4": -25.7, "LC-ωPBE-D3(BJ)": -20.8, "CCSD(T)": -23.5, "ωB97M-V in C-PCM": -28.6}, "energy_without_thermal_terms_by_ωB97M-V_kJ_per_mol": -95.3, "centre": "Si2", "centre's_charge": 1.78, "centre's_neighbours": [{"atoms": "Si2–P5", "group": "PH₂, which leaves", "length_ang": 2.261, "bond_order": 0.89, "charge": -0.22}, {"atoms": "Si2–F1", "group": "F", "length_ang": 1.696, "bond_order": 0.51, "charge": -0.65, "hydrogen_bonds_accepted": 0, "angle_from_the_leaving_atom": 91}, {"atoms": "Si2–F3", "group": "F", "length_ang": 1.638, "bond_order": 0.6, "charge": -0.6, "hydrogen_bonds_accepted": 0, "angle_from_the_leaving_atom": 126}, {"atoms": "Si2–F4", "group": "F", "length_ang": 1.651, "bond_order": 0.57, "charge": -0.59, "hydrogen_bonds_accepted": 1, "angle_from_the_leaving_atom": 121}, {"atoms": "Si2–F6", "group": "F", "length_ang": 1.726, "bond_order": 0.47, "charge": -0.63, "hydrogen_bonds_accepted": 1, "angle_from_the_leaving_atom": 90}]}, {"point": "saddle 1", "what": "Between the two ends of its descents, Si2–O8 forms.", "unstable_mode_per_cm": "74i", "that_mode_mostly_changes": ["Si2–O8"], "free_energy_at_25_C_kJ_per_mol": {"ωB97M-V": -8.1, "PBE0-D3(BJ)": 1.4, "r²SCAN-D4": -8.0, "LC-ωPBE-D3(BJ)": 0.1, "CCSD(T)": -3.3, "ωB97M-V in C-PCM": -15.2}, "energy_without_thermal_terms_by_ωB97M-V_kJ_per_mol": -77.0, "centre": "Si2", "centre's_charge": 1.78, "centre's_neighbours": [{"atoms": "Si2–P5", "group": "PH₂, which leaves", "length_ang": 2.295, "bond_order": 0.84, "charge": -0.25}, {"atoms": "Si2–F1", "group": "F", "length_ang": 1.646, "bond_order": 0.57, "charge": -0.62, "hydrogen_bonds_accepted": 0, "angle_from_the_leaving_atom": 108}, {"atoms": "Si2–F3", "group": "F", "length_ang": 1.721, "bond_order": 0.48, "charge": -0.62, "hydrogen_bonds_accepted": 1, "angle_from_the_leaving_atom": 88}, {"atoms": "Si2–F4", "group": "F", "length_ang": 1.659, "bond_order": 0.57, "charge": -0.61, "hydrogen_bonds_accepted": 0, "angle_from_the_leaving_atom": 151}, {"atoms": "Si2–F6", "group": "F", "length_ang": 1.691, "bond_order": 0.52, "charge": -0.64, "hydrogen_bonds_accepted": 0, "angle_from_the_leaving_atom": 90}, {"atoms": "Si2–O8", "group": "OH₂", "length_ang": 2.787, "bond_order": 0.09, "charge": -0.8, "hydrogen_bonds_accepted": 0, "angle_from_the_leaving_atom": 78}]}, {"point": "intermediate 2", "what": "an adduct", "molecules": "SiH₄POF₄⁻ + 2 H₂O", "free_energy_at_25_C_kJ_per_mol": {"ωB97M-V": -14.3, "PBE0-D3(BJ)": -4.9, "r²SCAN-D4": -16.8, "LC-ωPBE-D3(BJ)": -8.3, "CCSD(T)": -6.7, "ωB97M-V in C-PCM": -19.8}, "energy_without_thermal_terms_by_ωB97M-V_kJ_per_mol": -92.1, "centre": "Si2", "centre's_charge": 1.77, "centre's_neighbours": [{"atoms": "Si2–P5", "group": "PH₂, which leaves", "length_ang": 2.351, "bond_order": 0.76, "charge": -0.32}, {"atoms": "Si2–F1", "group": "F", "length_ang": 1.699, "bond_order": 0.5, "charge": -0.65, "hydrogen_bonds_accepted": 0, "angle_from_the_leaving_atom": 91}, {"atoms": "Si2–F3", "group": "F", "length_ang": 1.69, "bond_order": 0.52, "charge": -0.65, "hydrogen_bonds_accepted": 0, "angle_from_the_leaving_atom": 94}, {"atoms": "Si2–F4", "group": "F", "length_ang": 1.732, "bond_order": 0.47, "charge": -0.62, "hydrogen_bonds_accepted": 1, "angle_from_the_leaving_atom": 90}, {"atoms": "Si2–F6", "group": "F", "length_ang": 1.689, "bond_order": 0.52, "charge": -0.64, "hydrogen_bonds_accepted": 0, "angle_from_the_leaving_atom": 174}, {"atoms": "Si2–O7", "group": "OH₂", "length_ang": 1.981, "bond_order": 0.35, "charge": -0.7, "hydrogen_bonds_accepted": 0, "angle_from_the_leaving_atom": 91}], "imaginary_modes_counted_as_real_per_cm": ["17i"]}, {"point": "saddle 2", "what": "Between the two ends of its descents, Si2–P5 breaks, H12 moves from O7 to P5, H14 moves from O9 to O7 and H16 moves from O8 to O9.", "unstable_mode_per_cm": "192i", "that_mode_mostly_changes": ["P5–H12", "O9–H14", "O7–H12"], "free_energy_at_25_C_kJ_per_mol": {"ωB97M-V": 34.7, "PBE0-D3(BJ)": 31.1, "r²SCAN-D4": 17.6, "LC-ωPBE-D3(BJ)": 31.3, "CCSD(T)": 49.2, "ωB97M-V in C-PCM": 31.4}, "energy_without_thermal_terms_by_ωB97M-V_kJ_per_mol": -37.6, "centre": "Si2", "centre's_charge": 1.82, "centre's_neighbours": [{"atoms": "Si2–P5", "group": "PH₂, which leaves", "length_ang": 2.425, "bond_order": 0.6, "charge": -0.24}, {"atoms": "Si2–F1", "group": "F", "length_ang": 1.719, "bond_order": 0.48, "charge": -0.66, "hydrogen_bonds_accepted": 0, "angle_from_the_leaving_atom": 91}, {"atoms": "Si2–F3", "group": "F", "length_ang": 1.715, "bond_order": 0.5, "charge": -0.66, "hydrogen_bonds_accepted": 0, "angle_from_the_leaving_atom": 90}, {"atoms": "Si2–F4", "group": "F", "length_ang": 1.709, "bond_order": 0.51, "charge": -0.66, "hydrogen_bonds_accepted": 0, "angle_from_the_leaving_atom": 178}, {"atoms": "Si2–F6", "group": "F", "length_ang": 1.712, "bond_order": 0.48, "charge": -0.66, "hydrogen_bonds_accepted": 0, "angle_from_the_leaving_atom": 87}, {"atoms": "Si2–O8", "group": "OH", "length_ang": 1.773, "bond_order": 0.53, "charge": -0.89, "hydrogen_bonds_accepted": 1, "angle_from_the_leaving_atom": 88}], "other_changing_bonds": [{"atoms": "P5–H12", "length_ang": 1.92, "bond_order": 0.34}, {"atoms": "O7–H12", "length_ang": 1.094, "bond_order": 0.55}, {"atoms": "O7–H14", "length_ang": 1.073, "bond_order": 0.57}, {"atoms": "O9–H14", "length_ang": 1.415, "bond_order": 0.26}]}, {"point": "the products' complex", "molecules": "SiHOF₄⁻ + H₃P + 2 H₂O", "free_energy_at_25_C_kJ_per_mol": {"ωB97M-V": -109.2, "PBE0-D3(BJ)": -92.3, "r²SCAN-D4": -107.8, "LC-ωPBE-D3(BJ)": -98.1, "CCSD(T)": -108.4, "ωB97M-V in C-PCM": -117.0}, "energy_without_thermal_terms_by_ωB97M-V_kJ_per_mol": -173.1, "centre": "Si2", "centre's_charge": 2.04, "centre's_neighbours": [{"atoms": "Si2–P5", "group": "PH₃, which leaves", "length_ang": 4.183, "bond_order": 0, "charge": 0.04}, {"atoms": "Si2–F1", "group": "F", "length_ang": 1.689, "bond_order": 0.52, "charge": -0.65, "hydrogen_bonds_accepted": 0}, {"atoms": "Si2–F3", "group": "F", "length_ang": 1.64, "bond_order": 0.59, "charge": -0.61, "hydrogen_bonds_accepted": 0}, {"atoms": "Si2–F4", "group": "F", "length_ang": 1.641, "bond_order": 0.58, "charge": -0.61, "hydrogen_bonds_accepted": 0}, {"atoms": "Si2–F6", "group": "F", "length_ang": 1.724, "bond_order": 0.48, "charge": -0.63, "hydrogen_bonds_accepted": 1}, {"atoms": "Si2–O8", "group": "OH", "length_ang": 1.646, "bond_order": 0.75, "charge": -0.94, "hydrogen_bonds_accepted": 0}]}], "barrier": {"at_25_C_kJ_per_mol": {"ωB97M-V": 59.2, "PBE0-D3(BJ)": 52.4, "r²SCAN-D4": 43.2, "LC-ωPBE-D3(BJ)": 52.1, "CCSD(T)": 72.7, "ωB97M-V in C-PCM": 60.0}, "range_over_the_methods_kJ_per_mol": 29.5, "that_range_as_percent_of_ωB97M-V's_barrier": 50, "by_ωB97M-V_it_runs": "from intermediate 1 to saddle 2", "its_parts_by_ωB97M-V_kJ_per_mol": {"energy_in_a_vacuum": 164.1, "the_continuum": -106.4, "zero_point_energy": -8.1, "thermal_enthalpy": -7.8, "minus_T_times_entropy": 17.4}, "the_same_rise_by_the_structures'_B3LYP-D4_kJ_per_mol": 53.5}, "rates": [{"celsius": 25, "barrier_by_ωB97M-V_kJ_per_mol": 59.2, "log10_of_the_rate_per_second_with_1_mol_per_L_of_etchant": {"ωB97M-V": 2.4, "PBE0-D3(BJ)": 3.6, "r²SCAN-D4": 5.2, "LC-ωPBE-D3(BJ)": 3.7, "CCSD(T)": 0.1, "ωB97M-V in C-PCM": 2.3}}, {"celsius": 80, "barrier_by_ωB97M-V_kJ_per_mol": 61.9, "log10_of_the_rate_per_second_with_1_mol_per_L_of_etchant": {"ωB97M-V": 3.7, "PBE0-D3(BJ)": 4.7, "r²SCAN-D4": 6.1, "LC-ωPBE-D3(BJ)": 4.8, "CCSD(T)": 1.7, "ωB97M-V in C-PCM": 3.6}}], "net_reaction": {"about": "That bond's reaction with the neutral reagent, between separate molecules in the continuum with no explicit water, each at 1 mol/L but for water, which is pure. Against eight measured equilibria, ωB97M-V's net reactions are 28 kJ/mol (109%) too favourable for the four in which HF replaces a borate's OH, and 6 (47%) off on average for the rest. Against the NBS tables (Wagman et al., J. Phys. Chem. Ref. Data 11, Suppl. 2, 1982), ωB97M-V in SMD hydrates a lone HF 14 kJ/mol (43%) too weakly, and a water 4 kJ/mol (16%) too strongly, which by itself makes the side with HF too high.", "smiles": "F + F[Si](F)(F)P >> F[Si](F)(F)F + P", "free_energy_at_25_C_kJ_per_mol": {"ωB97M-V": -102.2, "PBE0-D3(BJ)": -89.7, "r²SCAN-D4": -105.2, "LC-ωPBE-D3(BJ)": -92.6, "CCSD(T)": -106.9, "ωB97M-V in C-PCM": -106.4}, "energy_without_thermal_terms_by_ωB97M-V_kJ_per_mol": -96.7}, "other_saddles_or_held_points": {"about": "These are the structures' own B3LYP-D4 energies, with no thermal terms, above the reactants' complex. None is on the paths above.", "list": [{"between": ["the products' complex", "an adduct"], "is_a_saddle": true, "energy_kJ_per_mol": -26.2, "changing_bonds_ang": ["Si–P 2.33", "Si–F 2.80"]}, {"between": ["an adduct", "an adduct"], "is_a_saddle": true, "energy_kJ_per_mol": -18.1, "changing_bonds_ang": ["P–H 1.57", "F–H 1.33"]}, {"between": ["intermediate 2", "an adduct"], "is_a_saddle": true, "energy_kJ_per_mol": -9.0, "changing_bonds_ang": ["Si–F 2.16", "F–H 1.15", "O–H 1.20", "O–H 1.02"]}, {"between": ["an adduct", "an adduct"], "is_a_saddle": true, "energy_kJ_per_mol": -3.4, "changing_bonds_ang": ["Si–F 2.13", "F–H 1.16", "O–H 1.19"]}, {"between": ["the reactants' complex", "an adduct"], "is_a_saddle": false, "energy_kJ_per_mol": -2.9, "changing_bonds_ang": ["Si–O 3.37"]}, {"between": ["intermediate 2", "an adduct"], "is_a_saddle": true, "energy_kJ_per_mol": -1.4, "changing_bonds_ang": ["O–H 2.18", "O–H 1.06", "O–H 1.46"]}, {"between": ["the reactants' complex", "an adduct"], "is_a_saddle": false, "energy_kJ_per_mol": 3.0, "changing_bonds_ang": ["Si–O 3.37"]}]}, "starts_in_the_search": 8777, "series": ["SiF₃ bound to a dopant, in which what changes is the group that leaves", "SiF₃–PH₂ with each etchant"], "structures_ang": {"the separate cluster": ["F 1.103 1.745 0.260", "Si -0.095 0.728 -0.042", "F -0.917 1.374 -1.253", "F -1.064 0.846 1.226", "P 0.653 -1.296 -0.544", "H -0.659 -1.842 -0.463", "H 0.978 -1.555 0.817"], "the reactants' complex": ["F 1.111 -0.787 0.763", "Si 1.175 -0.468 -0.804", "F 1.019 1.118 -0.927", "F -0.149 -1.107 -1.428", "P 2.985 -1.173 -1.871", "F -1.913 0.797 0.756", "O -2.050 1.819 -1.614", "O -0.095 1.713 2.353", "O -2.183 -1.729 1.241", "H 2.888 -2.461 -1.274", "H 3.837 -0.634 -0.867", "H -1.975 1.418 -0.701", "H -1.134 1.930 -1.907", "H -0.791 1.357 1.730", "H 0.626 1.069 2.300", "H -1.292 -2.104 1.209", "H -2.058 -0.758 1.042"], "held point 1": ["F -3.160 0.665 1.107", "Si -1.677 0.330 0.592", "F -0.734 0.711 1.826", "F -1.396 1.435 -0.529", "P -1.628 -1.751 -0.169", "F 1.413 0.117 -0.478", "O 1.551 2.665 -0.038", "O 2.073 -1.315 1.573", "O 0.480 -0.453 -2.823", "H -0.272 -1.947 0.194", "H -2.164 -2.239 1.055", "H 0.643 2.989 -0.119", "H 1.482 1.683 -0.209", "H 1.243 -1.646 1.944", "H 1.795 -0.771 0.783", "H 0.816 -0.231 -1.909", "H -0.464 -0.241 -2.800"], "intermediate 1": ["F 1.713 -2.439 0.113", "Si 1.535 -0.837 0.639", "F 2.919 -0.935 1.511", "F 0.208 -1.284 1.515", "P 1.344 -0.116 -1.495", "F 1.304 0.777 1.205", "O -2.423 -1.714 0.350", "O -1.059 2.156 0.837", "O -2.062 0.580 -1.202", "H 2.125 1.060 -1.385", "H 2.349 -0.925 -2.079", "H -1.577 -1.720 0.829", "H -2.354 -0.915 -0.222", "H -0.839 3.058 0.559", "H -0.195 1.724 1.000", "H -1.247 0.336 -1.676", "H -1.742 1.195 -0.498"], "saddle 1": ["F 1.566 -1.079 2.334", "Si 1.253 -0.570 0.800", "F 0.008 0.531 1.248", "F 0.055 -1.635 0.368", "P 2.589 1.242 0.355", "F 2.373 -1.575 0.029", "O -2.670 0.300 0.817", "O 0.498 0.064 -1.807", "O -2.279 0.026 -1.891", "H 3.814 0.662 0.779", "H 2.356 1.928 1.576", "H -2.508 0.075 -0.930", "H -1.719 0.326 1.055", "H 0.752 0.988 -1.947", "H -3.014 -0.497 1.249", "H -2.587 -0.846 -2.179", "H -0.487 0.061 -1.856"], "intermediate 2": ["F 2.021 0.050 2.006", "Si 0.427 0.149 1.427", "F -0.109 0.970 2.804", "F -1.156 0.195 0.728", "P -0.052 -1.971 2.324", "F 0.796 1.585 0.620", "O 1.071 -0.683 -0.251", "O -1.810 1.642 -1.463", "O 0.421 0.483 -2.514", "H 1.165 -2.638 2.015", "H -0.760 -2.546 1.233", "H 0.834 -0.216 -1.119", "H 0.806 -1.611 -0.351", "H -2.647 1.296 -1.810", "H -1.660 1.158 -0.620", "H 1.058 1.167 -2.769", "H -0.404 0.971 -2.261"], "saddle 2": ["F 1.750 -0.515 2.274", "Si 0.122 -0.552 1.724", "F -0.378 0.326 3.111", "F -0.145 -2.018 2.561", "P 0.421 1.535 0.526", "F -1.487 -0.565 1.139", "O -0.915 1.250 -2.137", "O 0.623 -1.398 0.249", "O -0.523 -1.201 -2.065", "H 1.820 1.733 0.411", "H 0.168 2.626 1.395", "H -0.428 1.521 -1.196", "H -0.391 1.646 -2.857", "H -0.784 0.185 -2.177", "H 1.577 -1.554 0.221", "H -0.082 -1.310 -1.153", "H -1.347 -1.710 -2.028"], "the products' complex": ["F -0.420 3.141 -0.898", "Si 0.559 2.021 -0.097", "F 1.324 3.251 0.673", "F 1.188 1.558 -1.540", "P -1.077 -1.430 -1.805", "F 1.657 0.934 0.667", "O 1.452 -1.796 0.511", "O -0.762 1.289 0.556", "O -0.615 -0.949 2.182", "H -1.668 -2.203 -2.837", "H -1.136 -0.199 -2.506", "H 1.678 -0.843 0.502", "H 0.871 -1.898 -0.267", "H -0.273 -0.772 3.071", "H -0.625 0.521 1.159", "H 0.125 -1.396 1.709", "H -2.279 -1.230 -1.080"]}, "run_times": ["search by a learned potential (OrbMol-v2) plus a model of solvation, 2 runs (10 to 17 atoms): 170 to 1,069 s each on 16 vCPUs (AMD EPYC, Intel Xeon).", "convergence of saddles, with the descents to their ends, by B3LYP-D4 in C-PCM water, in PySCF, 11 runs (17 atoms): 213 to 438 s each on 8 vCPUs (AMD EPYC, Intel Xeon).", "relaxation of the lowest candidates by B3LYP-D4 in C-PCM water, in PySCF, 4 runs (17 atoms): 192 to 290 s each on 8 vCPUs (AMD EPYC).", "vibrations by B3LYP-D4 in C-PCM water, in PySCF, 7 runs (17 atoms): 230 to 292 s each on 16 vCPUs (AMD EPYC, Intel Xeon).", "def2-TZVPD single points in PySCF, in four functionals in SMD water, and in ωB97M-V also in C-PCM and a vacuum, 20 runs (2 to 17 atoms): 11 to 430 s each on 4 vCPUs (AMD EPYC, Intel Xeon).", "search by a learned potential (OrbMol-v2) plus a model of solvation, 4 runs (2 to 7 atoms): 11 to 22 s each on 4 vCPUs (AMD EPYC, Intel Xeon).", "relaxation of the lowest candidates by B3LYP-D4 in C-PCM water, in PySCF, 5 runs (2 to 10 atoms): 12 to 149 s each on 4 vCPUs (AMD EPYC, Intel Xeon).", "vibrations by B3LYP-D4 in C-PCM water, in PySCF, 5 runs (2 to 10 atoms): 7 to 92 s each on 4 vCPUs (AMD EPYC, Intel Xeon)."]}